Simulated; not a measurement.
{"material": "amorphous Hf₄₈Sc₂₃Al₁₉La₁₀ oxide", "nominal_atomic_percent": {"Al": 6.93, "Hf": 17.52, "La": 3.65, "O": 63.5, "Sc": 8.39}, "how_its_cells_were_made": "The learned potential PET-MAD-S 1.6 cooled 6 melts of about 100 atoms (starting temperature 3700 to 4500 K) at 81 to 99 K/ps, with its pressure corrected to DFT's, to 45% of their starting temperature, and then to 300 K in a few ps. VASP, in r²SCAN+rVV10 without spin, then relaxed each glass's atoms and volume at 0 K. Springs kept the hot anions from pairing. So fast a quench leaves more disorder than a real glass has, and the composition may really crystallise or unmix.", "cell": "Number 1 of 6. One cell's values scatter about the glass's.", "atoms_in_the_cell": {"Al": 7, "Hf": 18, "La": 4, "O": 66, "Sc": 9}, "structure": {"method": "A learned potential's quench, last relaxed in r²SCAN+rVV10 by our DFT code.", "cubic_cell_side_angstrom": 10.974, "positions_angstrom": {"Al": [[6.68, 9.29, 5.85], [5.18, 3.62, 1.75], [1.65, 4.09, 9.72], [7.51, 1.54, 6.43], [8.87, 9.86, 7.2], [9.6, 8.64, 4.68], [9.3, 6.05, 3.08]], "Hf": [[4.69, 5.79, 9.9], [10.39, 7.38, 0.58], [5.16, 8.18, 0.44], [4.33, 7.84, 6.72], [3.31, 4.32, 4.23], [7.73, 1.79, 0.72], [9.63, 2.13, 9.25], [3.67, 10.1, 3.87], [10.35, 5.81, 8.69], [2.28, 5.68, 1.41], [7.58, 5.13, 10.06], [2.09, 0.59, 9.42], [6.12, 10.8, 8.8], [7.39, 3.94, 3.93], [8.13, 9.21, 1.68], [5.07, 4.49, 6.88], [3.83, 1.49, 6.84], [1.91, 7.75, 9.18]], "La": [[10.91, 3.24, 6.14], [10.82, 0.37, 3.08], [5.41, 6.92, 3.63], [1.3, 6.9, 5.19]], "O": [[8.75, 4.47, 2.44], [3.22, 4.67, 10.52], [7.35, 2.05, 4.77], [1.02, 4.1, 0.45], [10.96, 3.71, 8.81], [1.56, 7.4, 0.49], [0.16, 0.97, 9.81], [5.41, 9.51, 7.26], [10.47, 10.22, 7.74], [8.89, 9.77, 3.5], [10.0, 6.94, 4.46], [10.77, 7.72, 9.39], [4.58, 0.73, 2.96], [6.78, 4.52, 5.93], [4.05, 5.72, 5.53], [10.55, 5.9, 6.75], [5.92, 4.36, 8.85], [1.56, 4.41, 5.09], [5.92, 4.37, 0.29], [4.01, 9.31, 1.73], [0.02, 1.09, 5.27], [5.45, 9.9, 10.45], [0.22, 9.21, 5.09], [9.44, 5.81, 10.63], [3.07, 0.08, 5.52], [1.88, 10.16, 2.97], [5.43, 4.56, 3.31], [8.82, 8.73, 10.88], [2.3, 8.1, 7.25], [6.5, 8.19, 1.91], [6.62, 2.6, 2.31], [3.82, 7.71, 9.81], [8.37, 5.5, 8.22], [5.94, 1.42, 7.26], [7.92, 9.94, 8.64], [0.91, 2.42, 2.5], [6.97, 0.03, 1.64], [2.39, 2.49, 9.96], [10.87, 9.52, 1.03], [4.21, 6.49, 1.09], [3.6, 8.3, 4.84], [6.11, 7.57, 5.78], [0.05, 5.83, 2.1], [1.47, 5.74, 8.99], [8.85, 2.06, 7.45], [2.66, 0.39, 0.52], [8.54, 3.3, 10.48], [4.42, 2.28, 0.76], [3.79, 3.25, 7.92], [9.05, 7.46, 2.07], [7.66, 6.08, 4.02], [7.76, 10.78, 6.15], [3.3, 3.9, 2.2], [4.53, 6.21, 7.9], [1.85, 1.18, 7.48], [8.8, 0.64, 10.4], [5.84, 9.92, 4.39], [8.51, 8.47, 6.11], [6.26, 1.44, 10.15], [4.23, 2.97, 5.45], [1.61, 9.63, 9.83], [9.2, 4.22, 5.05], [2.68, 6.15, 3.3], [9.36, 1.86, 1.84], [6.42, 6.81, 10.35], [4.08, 0.68, 8.8]], "Sc": [[1.94, 9.5, 1.06], [2.34, 2.43, 1.09], [10.46, 3.64, 1.73], [6.49, 0.68, 3.53], [8.49, 5.91, 5.99], [4.72, 2.73, 9.73], [4.75, 0.29, 0.95], [10.06, 10.02, 9.88], [0.95, 10.68, 6.28]]}}, "density": {"method": "The volume that VASP's r²SCAN+rVV10 gave after the learned potential's quench.", "known_error": "It was 4% from the measured density (root mean square) in 45 oxide glasses and dense films.", "g_per_cm3": 6.81}, "thermal_conductivity": {"method": "Calculated by the harmonic theory of Allen and Feldman, in r²SCAN+rVV10 without spin, by our plane-wave PAW DFT code. That relaxed the cell's atoms again at its volume, to 0.003 eV/Å, and found its force constants by perturbation theory, at 500 eV and Γ. They were interpolated to 4×4×4 wavevectors, with the long-ranged forces of the Born charges. A mode's diffusivity sums its couplings to the others by the heat flux, and we gave that sum's delta function a Gaussian's standard deviation of 1.1 meV, which is four spacings of the lower half of the modes. The modes have Bose–Einstein statistics, and the structure is frozen at every temperature. Anharmonicity, the long free paths of sound waves, any electrons' heat and a film's interfaces are left out.", "known_error": "It usually reads low, and it failed its check on films. For about 55 bulk oxide glasses at room temperature, it gave a median 0.8 of the measured value, and 0.65 to 1.1 for eight in ten. About a quarter of those were measured as diffusivities, which we multiplied by our own heat capacities. For 19 oxide and nitride films the median was 0.8 too, but that range was 0.5 to 1.6, and it predicted the changes between one laboratory's films no better than assuming none. In–Zn and In–Ga–Zn oxides read 0.45 to 0.75, and no oxide of Hf or Zr could be checked. Other temperatures are nearly unchecked, and the cold values can be much lower still, as Si₃N₄'s was at 100 K.", "at_300_k_w_per_m_k": 0.838, "along_x_y_and_z_at_300_k_w_per_m_k": [0.859, 0.797, 0.858], "by_temperature_w_per_m_k": {"100 K": 0.395, "150 K": 0.559, "200 K": 0.683, "250 K": 0.773, "300 K": 0.838, "400 K": 0.919, "500 K": 0.964, "600 K": 0.991}}, "dielectric_response": {"method": "Perturbation theory in r²SCAN+rVV10 by our DFT code, on a shifted 2×2×2 mesh, with the ions' part from the harmonic modes at Γ. One soft mode can dominate that part in a cell.", "known_error": "These weren't themselves checked against measurements. In 356 oxide cells both constants were a median 2% above those of a method in VASP, whose static constant erred by about 25% against measured oxides. That one was 1.6 to 1.8 times too high for five of nine films with much La or Zr, and only 0.4 to 0.6 of the four highest measured constants, those of Nb₂O₅, SrTa₂O₆, LaLuO₃ and a bismuth borate.", "electronic_dielectric_constant": 4.02, "static_dielectric_constant": 17.4, "mean_born_charges_e": {"Al": 2.93, "Hf": 4.87, "La": 4.23, "O": -2.4, "Sc": 3.68}}, "run_times": ["r²SCAN+rVV10 relaxation, perturbation theory with a field and Allen–Feldman sums in our DFT code (104 atoms): 833 s on 16 vCPUs (AMD EPYC)."]}